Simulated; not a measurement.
{"formula": "Zr2IrAl3", "space_group": "R-3m", "property": "Bader charges", "method": {"name": "r²SCAN, with Bader's analysis of the density", "program": "our DFT code", "known_error": "In our tests on over 100 crystals, our DFT code's and VASP's mean charges of an element differed by 0.01 e in the median, and by about 0.3 e at most, in perchlorates, where our DFT code's match a calculation with all the electrons."}, "notes": ["A Bader charge is not an oxidation state: in a salt it's usually smaller, and in an alloy it also counts how the atoms share the space.", "Our own script averages the atoms' charges, and gives any maximum of the density on a bond between two like atoms of a non-metal or metalloid to those atoms.", "Electrons between the atoms, as in an electride, count as an atom's unless the density has a maximum there.", "The values leave out spin–orbit coupling."], "structure": {"cell": {"a": 5.277, "c": 12.694}, "sites": [["Zr", "6c", 0, 0, 0.371], ["Ir", "3a", 0, 0, 0], ["Al", "9d", 0.5, 0, 0.5]], "relaxed_in": "r²SCAN", "starting_structure": "a calculated one from the Alexandria database"}, "values": {"mean_charges_e": {"Zr": 1.27, "Ir": -4.12, "Al": 0.53}, "mean_basin_volumes_Å3": {"Zr": 15.7, "Ir": 32.7, "Al": 12.7}}, "ground_state": {"method": "r²SCAN", "program": "our DFT code", "energy_above_hull_meV_per_atom": 20, "magnetic_order": "none"}, "notes_on_the_results": {"notes": ["The remaining notes are on the crystal's structure and ground state.", "Another structure of this formula, one from Alexandria in space group P6_3/mmc, lies 10 meV per atom below the crystal."]}, "run_times": {"this_property": ["Our DFT code, r²SCAN single point with Bader charges (6 atoms, 1,024 k-points): 27 s on 4 vCPUs (AMD EPYC)."]}}